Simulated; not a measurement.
{"material": "GaN with Sc on 25% of the cation sites, with the dopants in quasi-random arrangement 3, stress-free", "series": ["GaN with 12 Sc on cation sites, in a cell of 48 formula units, stress-free: the dopants' arrangement changes", "GaN with n Sc on cation sites, in a cell of 48 formula units, with the dopants in quasi-random arrangement 3, stress-free: the number n changes"], "method": "Plane-wave PAW DFT in our DFT code, with static nuclei, in a neutral periodic cell of 48 formula units, Ga36Sc12N48. Structures were searched with the learned potential PET-MAD, which also proposed the steps, and relaxed on r²SCAN+rVV10's forces at the k-point (¼, ¼, ¼). Values in r²SCAN, PBEsol and LDA are each relaxed again in that functional, on its own lattice, and HSE06's are single points on the r²SCAN+rVV10 structures. Energies, gaps and charges are taken on four k-points that include Γ, after a search for lower electronic states, which also tries spin in the main method, and in the others if the gap is narrow. A gap is between the last filled and the first empty level there, a defect's included. The smooth cutoff is centred at 570 eV, or 510 eV in HSE06. The cell's size and c/a are free, and it keeps its hexagonal or cubic shape. The cations are in one fixed quasi-random arrangement. Coordinations are Hoppe's effective ones, with their weighted bond lengths. The layered structure is the wurtzite's own cell, relaxed with each column's mean buckling held at zero, so it needn't be a minimum. Rock salt and zinc blende have a quasi-random arrangement of their own. Two cells' levels are lined up by the mean electrostatic potential at their N atoms. There is no vibrational, surface or interface energy.", "known_errors": ["The checks against measurements give mean differences, for r²SCAN+rVV10 unless another method is named. Our marks were set beforehand. A value's is in brackets, and changes between compositions or stresses have to be within 50% of their size, with 80% going the right way.", "The lattice constant a, against AlScN and GaScN films: 0.8% off on 13 values (mark 1%); the changes are 31% off; 9 of 9 go the right way. This met our marks.", "The ratio c/a, against AlScN, AlBN, GaScN and ZnMgO films: 0.9% off on 20 values (mark 1.5%); the changes are 33% off; 12 of 12 go the right way. This met our marks.", "The HSE06 gap, against AlScN, AlBN, AlYN and ZnMgO films: 12% off on 13 values (mark 10%); the changes are 39% off; 7 of 8 go the right way. This missed our marks.", "The dopant's share past which rock salt is lower than wurtzite, against where it first appears in films: 33% off on 4 values (mark 25%). This missed our marks. It's 49% against 35 to 40% in AlScN, 37% against 58% in ZnMgO, and 19% against 30% in AlCrN.", "Other dopants weren't checked, nor the effects of vacancies or strain.", "VASP's r²SCAN+rVV10 differs by 1% on 7 energies (of 339 meV per formula unit on average).", "In undoped crystals, on 33 energies (of 350 meV per formula unit on average), the differences from the RPA are 3% for r²SCAN+rVV10, 5% for r²SCAN, 9% for PBEsol, 6% for LDA and 4% for HSE06.", "A doped cell's stress-free phases are searched twice, the second time harder. So a lower form may remain.", "Another quasi-random arrangement of the dopants changed 36 energies between phases by 5% on average, and 27 meV per formula unit at most."], "energy_over_the_wurtzite_phase_meV_per_formula_unit": {"layered hexagonal (held flat)": {"r²SCAN+rVV10": 264.6, "r²SCAN": 275.4, "PBEsol": 246.1, "LDA": 249.9, "HSE06": 272.8, "methods_agree_on_the_sign": "yes"}, "rock salt": {"r²SCAN+rVV10": 467.0, "r²SCAN": 523.5, "PBEsol": 442.9, "LDA": 439.7, "HSE06": 531.5, "methods_agree_on_the_sign": "yes"}, "zinc blende": {"r²SCAN+rVV10": 38.8, "r²SCAN": 38.6, "PBEsol": 35.7, "LDA": 35.6, "HSE06": 44.0, "methods_agree_on_the_sign": "yes"}}, "lowest_of_these": {"r²SCAN+rVV10": "wurtzite", "r²SCAN": "wurtzite", "PBEsol": "wurtzite", "LDA": "wurtzite", "HSE06": "wurtzite"}, "changes": {"from": "GaN with Sc on 25% of the cation sites, stress-free", "the wurtzite phase's own energy, in meV per formula unit": {"r²SCAN+rVV10": 8.8, "r²SCAN": 8.7, "PBEsol": 7.2, "LDA": 7.6, "HSE06": 8.4, "methods_agree_on_the_sign": "yes"}, "the layered hexagonal (held flat) phase's energy over the wurtzite phase's, in meV per formula unit": {"r²SCAN+rVV10": -3.6, "r²SCAN": -3.4, "PBEsol": -2.2, "LDA": -2.2, "HSE06": -3.3, "methods_agree_on_the_sign": "yes"}, "the rock salt phase's energy over the wurtzite phase's, in meV per formula unit": {"r²SCAN+rVV10": -5.4, "r²SCAN": -5.3, "PBEsol": -3.9, "LDA": -3.9, "HSE06": -5.3, "methods_agree_on_the_sign": "yes"}, "the zinc blende phase's energy over the wurtzite phase's, in meV per formula unit": {"r²SCAN+rVV10": -13.1, "r²SCAN": -13.0, "PBEsol": -11.1, "LDA": -11.5, "HSE06": -12.6, "methods_agree_on_the_sign": "yes"}, "the wurtzite phase's gap, in eV": {"r²SCAN+rVV10": -0.09, "r²SCAN": -0.09, "PBEsol": -0.08, "LDA": -0.08, "HSE06": -0.09, "methods_agree_on_the_sign": "yes"}, "the wurtzite phase's last filled and first empty levels, in eV": {"HSE06": [0.0, -0.08]}}, "phases": {"wurtzite": {"search": "PET-MAD relaxed 51 starts, of which 51 kept this phase, and r²SCAN+rVV10 refined 2.", "r²SCAN+rVV10": {"a_A": 3.266, "c_A": 5.198, "c_over_a": 1.591, "mean_u": 0.383, "least_and_most_buckling_of_a_column_A": [0.49, 0.66], "volume_per_cation_site_A3": 24.01, "by_element": {"Ga": {"coordination": 4.0, "bond_A": 1.957, "bader_charge_e": 1.65}, "Sc": {"coordination": 4.0, "bond_A": 2.068, "bader_charge_e": 1.89}, "N": {"coordination": 3.9, "bond_A": 1.979, "bader_charge_e": -1.71}}}, "r²SCAN": {"a_A": 3.273, "c_A": 5.211}, "PBEsol": {"a_A": 3.268, "c_A": 5.203}, "LDA": {"a_A": 3.238, "c_A": 5.155}, "gap_eV": {"r²SCAN+rVV10": 2.74, "r²SCAN": 2.74, "PBEsol": 2.3, "LDA": 2.51, "HSE06": 3.57}}, "layered hexagonal (held flat)": {"r²SCAN+rVV10": {"a_A": 3.417, "c_A": 4.565, "c_over_a": 1.336, "mean_u": 0.5, "least_and_most_buckling_of_a_column_A": [0.0, 0.0], "volume_per_cation_site_A3": 23.08, "by_element": {"Ga": {"coordination": 3.9, "bond_A": 1.986, "bader_charge_e": 1.68}, "Sc": {"coordination": 4.6, "bond_A": 2.116, "bader_charge_e": 1.9}, "N": {"coordination": 4.1, "bond_A": 2.016, "bader_charge_e": -1.74}}}, "r²SCAN": {"a_A": 3.419, "c_A": 4.593}, "PBEsol": {"a_A": 3.42, "c_A": 4.565}, "LDA": {"a_A": 3.39, "c_A": 4.516}, "gap_eV": {"r²SCAN+rVV10": 2.03, "r²SCAN": 2.01, "PBEsol": 1.58, "LDA": 1.8, "HSE06": 2.8}, "last_filled_and_first_empty_levels'_shifts_from_the_wurtzite_phase_eV": {"HSE06": [0.79, 0.02]}}, "rock salt": {"search": "PET-MAD relaxed 51 starts, of which 51 kept this phase, and r²SCAN+rVV10 refined 2.", "r²SCAN+rVV10": {"a_A": 4.289, "volume_per_cation_site_A3": 19.73, "by_element": {"Ga": {"coordination": 5.9, "bond_A": 2.125, "bader_charge_e": 1.72}, "Sc": {"coordination": 6.0, "bond_A": 2.19, "bader_charge_e": 1.92}, "N": {"coordination": 5.9, "bond_A": 2.14, "bader_charge_e": -1.77}}}, "r²SCAN": {"a_A": 4.298}, "PBEsol": {"a_A": 4.292}, "LDA": {"a_A": 4.254}, "gap_eV": {"r²SCAN+rVV10": 2.27, "r²SCAN": 2.24, "PBEsol": 1.71, "LDA": 1.79, "HSE06": 3.0}, "last_filled_and_first_empty_levels'_shifts_from_the_wurtzite_phase_eV": {"HSE06": [0.58, 0.0]}}, "zinc blende": {"search": "PET-MAD relaxed 51 starts, of which 51 kept this phase, and r²SCAN+rVV10 refined 2.", "r²SCAN+rVV10": {"a_A": 4.583, "volume_per_cation_site_A3": 24.07, "by_element": {"Ga": {"coordination": 4.0, "bond_A": 1.957, "bader_charge_e": 1.63}, "Sc": {"coordination": 4.0, "bond_A": 2.071, "bader_charge_e": 1.88}, "N": {"coordination": 3.9, "bond_A": 1.979, "bader_charge_e": -1.69}}}, "r²SCAN": {"a_A": 4.593}, "PBEsol": {"a_A": 4.585}, "LDA": {"a_A": 4.543}, "gap_eV": {"r²SCAN+rVV10": 2.83, "r²SCAN": 2.83, "PBEsol": 2.39, "LDA": 2.6, "HSE06": 3.66}, "last_filled_and_first_empty_levels'_shifts_from_the_wurtzite_phase_eV": {"HSE06": [-0.15, -0.06]}}}, "r²SCAN+rVV10_structure_of_the_wurtzite_phase": {"cell_A": [[9.799, 0.0, 0.0], [0.0, 11.315, 0.0], [0.0, 0.0, 10.396]], "fractional_positions": {"Ga": "0.0007 0.0044 0.9997; 0.1645 0.2484 0.0003; 0.9998 0.1659 0.2509; 0.1675 0.4077 0.2509; 0.9994 0.0031 0.5010; 0.1660 0.2521 0.5014; 0.0008 0.1668 0.7509; 0.1663 0.4141 0.7513; 0.0032 0.4925 0.9984; 0.0023 0.4967 0.5042; 0.1639 0.7470 0.5108; 0.9955 0.6624 0.7536; 0.1670 0.9231 0.7530; 0.3336 0.0093 0.0019; 0.4959 0.2529 0.9992; 0.3343 0.1737 0.2494; 0.4971 0.4166 0.2521; 0.4994 0.2543 0.5030; 0.3327 0.1689 0.7530; 0.4957 0.4148 0.7495; 0.3287 0.4894 0.0004; 0.5054 0.9197 0.2521; 0.3294 0.4962 0.5018; 0.3345 0.6609 0.7519; 0.4967 0.9194 0.7513; 0.8377 0.2491 0.9982; 0.6706 0.0069 0.5068; 0.8358 0.2496 0.5053; 0.6664 0.1713 0.7506; 0.8366 0.4142 0.7507; 0.8358 0.7505 0.0020; 0.6647 0.6663 0.2517; 0.8299 0.9201 0.2501; 0.6672 0.4955 0.5056; 0.6694 0.6686 0.7517; 0.8389 0.9155 0.7509", "Sc": "0.1646 0.7502 0.9808; 0.0029 0.6632 0.2445; 0.1656 0.9200 0.2434; 0.3328 0.0054 0.4962; 0.4997 0.7524 0.9980; 0.3306 0.6599 0.2487; 0.5004 0.7486 0.4988; 0.6706 0.0016 0.9886; 0.6648 0.1649 0.2503; 0.8326 0.4154 0.2500; 0.6652 0.4985 0.9896; 0.8367 0.7520 0.4958", "N": "0.9893 0.0049 0.1869; 0.1648 0.2444 0.1890; 0.0019 0.1682 0.4410; 0.1649 0.4142 0.4405; 0.0008 0.0017 0.6899; 0.1664 0.2493 0.6902; 0.0003 0.1667 0.9383; 0.1651 0.4111 0.9383; 0.0098 0.4906 0.1852; 0.1685 0.7513 0.1782; 0.0087 0.6593 0.4456; 0.1580 0.9101 0.4450; 0.0016 0.4981 0.6926; 0.1656 0.7507 0.7050; 0.9893 0.6559 0.9421; 0.1686 0.9318 0.9421; 0.3449 0.0089 0.1930; 0.4943 0.2561 0.1869; 0.3333 0.1804 0.4373; 0.4995 0.4182 0.4428; 0.3328 0.0034 0.6952; 0.4985 0.2500 0.6909; 0.3317 0.1712 0.9407; 0.4886 0.4116 0.9347; 0.3299 0.4855 0.1881; 0.5031 0.7542 0.2015; 0.3231 0.6615 0.4494; 0.5116 0.9241 0.4407; 0.3310 0.4970 0.6895; 0.4994 0.7503 0.7015; 0.3355 0.6513 0.9399; 0.4891 0.9248 0.9369; 0.6669 0.9938 0.1869; 0.8398 0.2450 0.1855; 0.6668 0.1718 0.4517; 0.8346 0.4145 0.4513; 0.6687 0.0009 0.6986; 0.8353 0.2490 0.6929; 0.6660 0.1794 0.9391; 0.8429 0.4101 0.9388; 0.6564 0.5039 0.1896; 0.8261 0.7538 0.1932; 0.6695 0.6553 0.4398; 0.8329 0.9300 0.4391; 0.6663 0.4990 0.6974; 0.8349 0.7500 0.6948; 0.6755 0.6735 0.9374; 0.8486 0.9115 0.9371"}}, "notes_on_the_results": {"doubts": ["In the r²SCAN+rVV10 relaxation's own k-point and electronic state, the zinc blende phase lies at 40.9 meV per formula unit, and not 38.8."]}, "run_times": ["one phase's search with PET-MAD, and its r²SCAN+rVV10 relaxations in our DFT code (96 atoms): 146 s on 4 vCPUs (AMD EPYC).", "one phase's search with PET-MAD, and its r²SCAN+rVV10 relaxations in our DFT code, 5 runs (96 atoms): 101 to 196 s each on 8 vCPUs (AMD EPYC).", "one route's r²SCAN+rVV10 relaxations and elastic bands in our DFT code, with starts and steps from PET-MAD (96 atoms): 718 s on 8 vCPUs (AMD EPYC).", "r²SCAN+rVV10 single points in our DFT code, with a search for lower electronic states and Bader charges (96 atoms): 1,460 s on 8 vCPUs (Intel Xeon).", "the phases, bands and saddle relaxed again in r²SCAN, in our DFT code, with steps from PET-MAD (96 atoms): 458 s on 8 vCPUs (Intel Xeon).", "r²SCAN single points in our DFT code, with a search for lower electronic states (96 atoms): 925 s on 8 vCPUs (Intel Xeon).", "the phases, bands and saddle relaxed again in PBEsol, in our DFT code, with steps from PET-MAD (96 atoms): 549 s on 8 vCPUs (Intel Xeon).", "PBEsol single points in our DFT code, with a search for lower electronic states (96 atoms): 113 s on 8 vCPUs (Intel Xeon).", "the phases, bands and saddle relaxed again in LDA, in our DFT code, with steps from PET-MAD (96 atoms): 1,414 s on 8 vCPUs (Intel Xeon).", "LDA single points in our DFT code, with a search for lower electronic states (96 atoms): 89 s on 8 vCPUs (AMD EPYC).", "HSE06 single points in our DFT code, with a search for lower electronic states (96 atoms): 1,464 s on 16 vCPUs (Intel Xeon)."]}